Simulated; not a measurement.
{"formula": "NiAu2Zn", "space_group": "Fm-3m", "property": "optical response and colour of a metal", "method": {"name": "r²SCAN", "program": "dft", "known_error": "In our tests on 21 metals, its reflectance near 633 nm missed the measured one by 4 percentage points in the median, but by 19 to 28 in copper, TiN and AuAl₂, and in an earlier test by 38 in VN."}, "notes": ["The spectrum is that of independent particles, without local fields or spin–orbit coupling. The free electrons' damping isn't calculated, but taken as 0.1 eV. The transitions between bands are smeared by 0.1 eV, and their lifetimes, which would smooth peaks and dips, are left out.", "A reflectance is a flat surface's at normal incidence, and the colour is that of its mirror reflection in daylight. They and ε are means over polarisations. The film is free-standing and has that mean ε, and the sunlight is AM1.5G. The sphere is far smaller than the wavelength, and a value for a range is a mean over photon energy.", "r²SCAN puts the filled d bands of Au too high, so any transitions from them begin too low, in a true metal by some tenths of an eV.", "The lowest plasmon is taken as the first energy at which ε₁ rises through zero with an ε₂ under 2, or under 5 if that zero is sharp."], "structure": {"cell": {"a": 6.164}, "sites": [["Ni", "4a", 0, 0, 0], ["Au", "8c", 0.25, 0.25, 0.25], ["Zn", "4b", 0.5, 0.5, 0.5]], "relaxed_in": "r²SCAN", "starting_structure": "a calculated one from the Alexandria database"}, "values": {"unscreened_plasma_energy_of_free_electrons_eV": 7.43, "lowest_plasmon_eV": null, "interband_onset_eV": null, "reflectance_percent": {"450 nm": 55, "550 nm": 59, "633 nm": 63, "650 nm": 63}, "permittivity_at_633_nm": {"ε1": -8.5, "ε2": 16}, "interband_ε2": {"0.5 eV": 8.9, "0.75 eV": 11, "1 eV": 14, "1.25 eV": 15, "1.5 eV": 17, "2 eV": 15, "3 eV": 9.7, "5 eV": 7.3}, "plasmonic_quality_−ε1/ε2_at_633_nm": 0.52, "colour_CIELAB": {"L*": 81, "a*": 1, "b*": 4, "C*": 4}, "sunlight_absorbed_by_an_opaque_piece_percent": 32, "daylight_through_a_10_nm_film_percent": 29, "absorption_of_a_small_sphere_in_water_um2_per_um3": {"400 to 700 nm": 21, "700 to 1350 nm": 5.2}, "mean_interband_ε2_from_800_to_2500_nm": 13}, "ground_state": {"method": "r²SCAN", "program": "dft", "energy_above_hull_meV_per_atom": 55, "magnetic_order": "none"}, "notes_on_the_results": {"notes": ["The mean ε₁ first rises through zero at 8.16 eV, but with an ε₂ of 3.1 that is too damped to count as a plasmon. With such a loss a zero counts only if its width is under a fifth of its energy, and this one's width is more than that energy. The mean ε has no plasmon up to 24 eV.", "Up to 8 eV, the mean ε₂ of the transitions between bands has a local peak of 17 at 1.6 eV. It is already over 1 at 0.3 eV, the lowest energy that is looked at, so no onset is given.", "The absorption of a small sphere of it in water has no strong, clear peak between 0.5 and 5 eV, but rises to 62 μm² per μm³ by 5 eV. The sphere's plasmon needs ε₁ near −3.5 and a small ε₂.", "The remaining notes are on the crystal's structure and ground state.", "Another structure of this formula, one built by analogy in space group P4/mmm, lies 33 meV per atom below the crystal."]}, "run_times": {"this_property": ["r²SCAN single point with independent-particle optics (4 atoms, 1,024 k-points, 60 bands, k·p interpolation between the k-points): 46 s on 4 vCPUs (Intel Xeon)."]}}